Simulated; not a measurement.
{"formula": "Tl2Ni(CN)4", "space_group": "P2_1/c", "property": "electric field gradients and quadrupole couplings", "method": {"name": "r²SCAN", "program": "our DFT code", "known_error": "In our tests on 74 crystals, 83 quadrupole couplings of various elements lay typically 10% from the measured ones, and within 25% four times in five, though small ones can be far off."}, "notes": ["The gradients are for atoms at rest. Vzz is the tensor's principal value of largest size. A coupling is the size of eQVzz/h, for the isotope's tabulated quadrupole moment Q (Stone, IAEA, INDC(NDS)-0833, 2021). A site's number counts its element's sites in the structure's order.", "Spin–orbit coupling is left out, which can move the gradients at and beside Tl. In our tests it moved some heavy elements' by next to nothing, and Bi's in Bi₂Se₃ by over half.", "The gradient at Ni is less sure than the known error says. In our repeats of gradients over 0.3 × 10²¹ V/m² that passed our other checks, our DFT code's and VASP's sizes differed by over a quarter at 17 of 48 sites of Ni and 12 of 44 of Ir, against 4% of all others.", "We haven't compared a gradient at Tl with measurement, so the known error doesn't cover it.", "The remaining notes are on the crystal's structure and ground state.", "The gap in r²SCAN is typically 20 to 30% too narrow, by our tests.", "With spin–orbit coupling a gap in r²SCAN is usually too narrow, so it needn't be nearer the real one than the gap without."], "values": {"sites": {"Tl": {"Vzz_1e21_V_per_m2": -2.3, "asymmetry": 0.59}, "Ni": {"Vzz_1e21_V_per_m2": -2.7, "asymmetry": 0.14, "isotope": "61Ni", "quadrupole_coupling_size_MHz": 10.6, "highest_NQR_line_MHz": 5.31}, "C1": {"Vzz_1e21_V_per_m2": -5.42, "asymmetry": 0.06}, "C2": {"Vzz_1e21_V_per_m2": -5.57, "asymmetry": 0.05}, "N1": {"Vzz_1e21_V_per_m2": -6.92, "asymmetry": 0.27, "Vzz_axis": "along c (towards a neighbouring C)", "isotope": "14N", "quadrupole_coupling_size_MHz": 3.42, "highest_NQR_line_MHz": 2.8}, "N2": {"Vzz_1e21_V_per_m2": -7.24, "asymmetry": 0.22, "Vzz_axis": "towards a neighbouring C", "isotope": "14N", "quadrupole_coupling_size_MHz": 3.58, "highest_NQR_line_MHz": 2.88}}}, "structure": {"cell": {"a": 6.222, "b": 7.143, "c": 9.762, "beta": 112.58}, "sites": [["Tl", "4e", 0.3046, 0.157, 0.5793], ["Ni", "2a", 0, 0, 0], ["C", "4e", 0.0041, 0.4998, 0.6896], ["C", "4e", 0.2521, 0.6586, 0.5605], ["N", "4e", 0.0077, 0.0005, 0.3097], ["N", "4e", 0.4102, 0.739, 0.1003]], "relaxed_in": "r²SCAN", "starting_structure": "a measured one from the Crystallography Open Database"}, "ground_state": {"method": "r²SCAN", "program": "our DFT code", "energy_above_hull_meV_per_atom": 211, "magnetic_order": "none"}, "notes_on_the_results": {"notes": ["By Löwdin's projections, N1's p orbital along the axis of Vzz holds 1.44 electrons, and the two across it 1.18 each on average; N2's p orbital along the axis of Vzz holds 1.44 electrons, and the two across it 1.17 each on average. These counts move charge from anions to cations, so they compare only between sites with like neighbours, and to about 0.03 electron. In our tests such counts followed large changes of a gradient, but not always those of about 10%."]}, "run_times": {"this_property": ["Our DFT code, r²SCAN single point with electric field gradients (22 atoms, 90 k-points): 12 s on 16 vCPUs (AMD EPYC).", "Our DFT code, r²SCAN single point (22 atoms, 90 k-points): 13 s on 16 vCPUs (AMD EPYC).", "Together these used 6.7 vCPU-minutes."]}}